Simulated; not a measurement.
{"formula": "La3RhPt2In3", "space_group": "P-62m", "property": "Bader charges", "method": {"name": "r²SCAN, with Bader's analysis of the density", "program": "our DFT code", "known_error": "In our tests on over 100 crystals, our DFT code's and VASP's mean charges of an element differed by 0.01 e in the median, and by about 0.3 e at most, in perchlorates, where our DFT code's match a calculation with all the electrons."}, "notes": ["A Bader charge is not an oxidation state: in a salt it's usually smaller, and in an alloy it also counts how the atoms share the space.", "Our own script averages the atoms' charges, and gives any maximum of the density on a bond between two like atoms of a non-metal or metalloid to those atoms.", "Electrons between the atoms, as in an electride, count as an atom's unless the density has a maximum there.", "The values leave out spin–orbit coupling."], "structure": {"cell": {"a": 7.765, "c": 4.106}, "sites": [["La", "3f", 0.4135, 0, 0], ["Rh", "1a", 0, 0, 0], ["Pt", "2d", "1/3", "2/3", 0.5], ["In", "3g", 0.7585, 0, 0.5]], "relaxed_in": "r²SCAN", "starting_structure": "a calculated one from the Open Quantum Materials Database"}, "values": {"mean_charges_e": {"La": 1.49, "Rh": -1.21, "Pt": -1.62, "In": -0.01}, "mean_basin_volumes_Å3": {"La": 21.9, "Rh": 23.1, "Pt": 28.6, "In": 22.8}}, "ground_state": {"method": "r²SCAN", "program": "our DFT code", "energy_above_hull_meV_per_atom": 0, "magnetic_order": "none"}, "run_times": {"this_property": ["Our DFT code, r²SCAN single point with Bader charges (9 atoms, 588 k-points): 36 s on 4 vCPUs (AMD EPYC)."]}}